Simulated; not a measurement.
{"formula": "CeMnSi2", "space_group": "Cmcm", "property": "electric field gradients and quadrupole couplings", "method": {"name": "r²SCAN", "program": "dft", "known_error": "In our tests on 74 crystals, none a known magnet or with a U, 83 quadrupole couplings lay typically 10% from the measured ones, but small ones can be far off, and in four salts with nearly degenerate d orbitals Fe's Mössbauer splittings were mostly 1.6 to 3 times too large."}, "notes": ["The gradients are for atoms at rest. Vzz is the tensor's principal value of largest size. A coupling is the size of eQVzz/h, for the isotope's tabulated quadrupole moment Q (Stone, IAEA, INDC(NDS)-0833, 2021). A site's number counts its element's sites in the structure's order.", "Spin–orbit coupling is left out, which can move the gradients at and beside Ce. In our tests it moved some heavy elements' by next to nothing, and Bi's in Bi₂Se₃ by over half.", "The gradients are those of the magnetic state, whose order, uneven filling of the orbitals or slight distortion can give a site a gradient or an asymmetry that the structure's symmetry forbids. Where it makes a site's atoms differ, the largest is given. An NQR line leaves out the hyperfine field of that order, which would split it.", "The remaining notes are on the crystal's structure and ground state.", "r²SCAN leaves the 4f electron of trivalent Ce at the Fermi level, which can make an insulator a metal. A partly filled 4f shell has several states in r²SCAN, and a calculation can end in one that is up to 0.1 eV per atom above the lowest.", "r²SCAN can give a metal moments that are too large, or that the real one lacks, and can choose the wrong order."], "caution": "Some of these results are doubtful; see the notes after them.", "values": {"sites": {"Ce": {"Vzz_1e21_V_per_m2": null}, "Mn": {"Vzz_1e21_V_per_m2": -1.24, "asymmetry": 0.26, "Vzz_axis": "along b", "isotope": "55Mn", "quadrupole_coupling_size_MHz": 9.87, "highest_NQR_line_MHz": 2.92}, "Si1": {"Vzz_1e21_V_per_m2": 3.62, "asymmetry": 0.11}, "Si2": {"Vzz_1e21_V_per_m2": -2.52, "asymmetry": 0.62}}}, "structure": {"cell": {"a": 4.15, "b": 17.548, "c": 4.099}, "sites": [["Ce", "4c", 0, 0.0989, 0.25], ["Mn", "4c", 0, 0.7503, 0.25], ["Si", "4c", 0, 0.329, 0.25], ["Si", "4c", 0, 0.4668, 0.25]], "relaxed_in": "r²SCAN", "starting_structure": "a measured one from the Crystallography Open Database"}, "ground_state": {"method": "r²SCAN", "program": "dft", "energy_above_hull_meV_per_atom": 0, "magnetic_order": "antiferromagnetic"}, "notes_on_the_results": {"notes": ["In 10²¹ V/m², Vzz comes out as +0.54 (asymmetry 0.48) at Ce. That isn't given as a value, since the f shell may be partly filled, and this calculation can't be relied on for which of its orbitals are filled.", "By Löwdin's projections, Mn's d orbitals hold 5.65 electrons, and dxy + dx²−y² − (dxz + dyz)/2 − dz² is −0.10, with z along the axis of Vzz. These counts move charge from anions to cations, so they compare only between sites with like neighbours, and to about 0.03 electron. A positive imbalance makes Vzz more positive, but uneven p orbitals, which aren't counted, often outweigh it.", "At Si1 and Si2, a coarser mesh of k-points may change the gradient by up to a quarter, or by 0.04 × 10²¹ V/m² where it is small."]}, "run_times": {"this_property": ["r²SCAN single point with electric field gradients, 2 runs (8 atoms, spin-polarised): 2.3 min (1,200 k-points) and 4.7 min (2,720 k-points) on 16 vCPUs (AMD EPYC).", "r²SCAN single point (8 atoms, 576 k-points, spin-polarised): 51 s on 16 vCPUs (AMD EPYC).", "Together these used 2.1 vCPU-hours."]}}